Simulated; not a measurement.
{"formula": "Rb2CaNpTe4", "space_group": "P2/m", "property": "band gap", "method": {"name": "HSE06, without phonons or spin–orbit coupling", "program": "dft", "known_error": "We have no test on such magnets, and in our tests on four magnetic dioxides of actinides HSE06 missed the measured gap by 0.3 eV on average."}, "notes": ["Whether the gap is direct is judged in the zone of the magnetic cell, which is twice as large as the crystal's primitive cell and folds its bands.", "Spin–orbit coupling, which is left out, splits the 5f bands of neptunium, and may change this gap markedly.", "HSE06 with spin–orbit coupling isn't set up here for magnets.", "The remaining notes are on the crystal's structure and ground state.", "A partly filled 5f shell has several states in r²SCAN, and a calculation can end in one that is up to 0.1 eV per atom above the lowest, with another gap and another ranking of the magnetic orders.", "The ground state's moments on neptunium are the spins alone, without the orbital moments that spin–orbit coupling brings. The real moments on neptunium, and their order, may be quite different, or they may vanish.", "The ground state's two gaps alone don't show whether spin–orbit coupling has inverted the bands.", "r²SCAN+rVV10 can choose the wrong magnetic order, or give one to a crystal that really has none."], "caution": "Some of these results are doubtful; see the notes after them.", "values": {"band_gap_eV": 1.13, "gap_type": "indirect", "least_direct_gap_eV": 1.46, "band_gap_with_spin_orbit_eV": null}, "structure": {"cell": {"a": 7.965, "b": 4.566, "c": 8.723, "beta": 107.03}, "sites": [["Rb", "1a", 0, 0, 0], ["Rb", "1e", 0.5, 0.5, 0], ["Ca", "1f", 0, 0.5, 0.5], ["Np", "1g", 0.5, 0, 0.5], ["Te", "2m", 0.2465, 0, 0.7013], ["Te", "2n", 0.2738, 0.5, 0.2994]], "relaxed_in": "r²SCAN+rVV10", "starting_structure": "a calculated one from the Alexandria database"}, "ground_state": {"method": "r²SCAN+rVV10", "program": "dft", "energy_above_hull_meV_per_atom": 40, "band_gap_eV": 0.4, "band_gap_with_spin_orbit_eV": 0.55, "magnetic_order": "antiferromagnetic"}, "notes_on_the_results": {"notes": ["HSE06's state is the lower of two that were found with the d or f orbitals filled differently, by 7 meV per atom."]}, "run_times": {"this_property": ["HSE06 single point with band energies, 2 runs (16 atoms, 18 k-points, bands at 7 k-points, spin-polarised): 18 to 30 min each on 32 vCPUs (Intel Xeon).", "PBEsol+U single point, 2 runs (16 atoms, 6 k-points, spin-polarised): 26 s to 5.1 min each on 4 vCPUs (Intel Xeon).", "PBEsol+U search for the lowest filling of the orbitals (16 atoms, 6 k-points, spin-polarised, light settings): 3.6 min on 4 vCPUs (Intel Xeon).", "Together these used 26 vCPU-hours."]}}